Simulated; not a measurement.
{"formula": "Cs2SrCl4", "space_group": "Pbam", "property": "band gap", "method": {"name": "HSE06, without phonons or spin–orbit coupling, but for the values that name the coupling", "program": "dft"}, "values": {"band_gap_eV": 6.23, "gap_type": "direct", "valence_top_at": "Γ", "conduction_bottom_at": "Γ", "least_direct_gap_eV": 6.23, "band_gap_with_spin_orbit_eV": 6.2}, "structure": {"cell": {"a": 8.53, "b": 13.259, "c": 4.567}, "sites": [["Cs", "4g", 0.07, 0.325, 0], ["Sr", "2b", 0, 0, 0.5], ["Cl", "4g", 0.2029, 0.0549, 0], ["Cl", "4h", 0.1395, 0.8058, 0.5]], "relaxed_in": "r²SCAN+rVV10", "starting_structure": "a calculated one from the Alexandria database"}, "ground_state": {"method": "r²SCAN+rVV10", "program": "dft", "energy_above_hull_meV_per_atom": 33, "band_gap_eV": 5.39, "magnetic_order": "none"}, "notes_on_the_results": {"notes": ["The gap with spin–orbit coupling is HSE06's, less the 0.03 eV that the coupling takes from the gap in r²SCAN on this structure."], "on_the_method": {"known_error": "In our tests on 19 halides to which it gave over 6 eV, HSE06 was 2 eV narrower than the measured gap on average."}}, "run_times": {"this_property": ["HSE06 single point with band energies (14 atoms, 18 k-points, bands at 7 k-points): 23 s on 16 vCPUs (Intel Xeon).", "r²SCAN single point, 2 runs (14 atoms): 20 s (24 k-points) and 28 s (72 k-points) on 4 vCPUs (Intel Xeon).", "r²SCAN single point with band energies (14 atoms, 24 k-points, bands at 54 k-points): 16 s on 16 vCPUs (Intel Xeon).", "r²SCAN single point with band energies (14 atoms, 24 k-points, bands at 4 k-points): 16 s on 4 vCPUs (Intel Xeon).", "r²SCAN+SOC single point with band energies (14 atoms, 24 k-points, with a search for the band edges over many further k-points): 8 s on 16 vCPUs (AMD EPYC).", "Together these used 17 vCPU-minutes.", "Of these, the runs added for a study of the band edges with spin–orbit coupling (methods run: r²SCAN, r²SCAN+SOC) used 11 vCPU-minutes.", "A calculation may also rest on runs that weren't added for it."]}}